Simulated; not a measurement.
{"formula": "ZnSn2F6", "space_group": "P2_1/c", "property": "dielectric response", "method": {"name": "r²SCAN perturbation theory, at 0 K", "program": "dft", "known_error": "In our tests against measurements, in r²SCAN, electronic permittivities of main-group and closed-shell compounds were typically 4% too high (65 crystals), and static ones under 20 were 4% off (85, mostly measured at room temperature)."}, "notes": ["The indices and the reflectance, at normal incidence, hold well below the gap and above the vibrations, and the polarisability is by Clausius and Mossotti's relation. A single permittivity is a mean over directions, and the single index and the reflectance follow from the mean electronic permittivity. The principal indices are listed lowest first, and the birefringence is their spread.", "Tensors have x along a and y in the plane of a and b, and a Born tensor is that of the atom at its site's listed position, with a row for each direction of the field. An element's sites are numbered in the structure's order.", "The listed frequencies are harmonic, at Γ and transverse, with each degenerate set given once. Stability away from Γ wasn't calculated.", "The values leave out spin–orbit coupling.", "The remaining notes are on the crystal's structure and ground state.", "The gap of a halide in r²SCAN is typically 25 to 35% too narrow, by our tests."], "values": {"static_permittivity": 7.63, "electronic_permittivity": 2.61, "ionic_permittivity": 5.02, "refractive_index": 1.62, "principal_refractive_indices": [1.605, 1.608, 1.636], "birefringence": 0.031, "reflectance_below_the_gap": 0.056, "electronic_polarisability_Å3_per_formula_unit": 13.7, "static_permittivity_tensor": [[6.71, 0, -0.09], [0, 9.99, 0], [-0.09, 0, 6.21]], "electronic_permittivity_tensor": [[2.6, 0, 0.03], [0, 2.58, 0], [0.03, 0, 2.66]], "born_charges_e": [{"site": "Zn", "mean": 2.32, "tensor": [[2.55, -0.15, 0.25], [-0.05, 2.22, 0.36], [-0.04, -0.1, 2.19]]}, {"site": "Sn", "mean": 2.58, "tensor": [[2.43, 0.06, 0], [0.01, 2.61, -0.16], [0.07, -0.19, 2.69]]}, {"site": "F1", "mean": -1.23, "tensor": [[-0.84, -0.3, 0.04], [-0.29, -1.97, -0.21], [0.03, -0.38, -0.88]]}, {"site": "F2", "mean": -1.22, "tensor": [[-1.55, 0.17, -0.85], [0.07, -0.96, 0.07], [-0.74, 0.09, -1.16]]}, {"site": "F3", "mean": -1.29, "tensor": [[-1.31, 0.02, 0.69], [-0.1, -0.8, 0.14], [0.66, -0.04, -1.75]]}], "infrared_active_frequencies_cm-1": [33, 51, 66, 79, 94, 105, 114, 126, 132, 143, 159, 169, 172, 186, 194, 293, 321, 322, 331, 343, 354, 381, 382, 385, 393, 436, 447], "permittivity_that_each_adds": [1.21, 0.3, 0.18, 0.1, 0.0, 0.21, 0.23, 0.03, 0.05, 0.09, 0.04, 0.04, 0.34, 0.59, 0.0, 0.16, 0.21, 0.13, 0.14, 0.1, 0.28, 0.02, 0.21, 0.21, 0.09, 0.06, 0.02], "other_optical_frequencies_cm-1": [43, 60, 61, 78, 79, 83, 102, 116, 146, 156, 189, 213, 247, 253, 255, 296, 306, 311, 351, 362, 363, 446, 469, 477], "highest_polar_longitudinal_frequency_cm-1": 487}, "structure": {"cell": {"a": 5.561, "b": 7.785, "c": 9.165, "beta": 124.12}, "sites": [["Zn", "2a", 0, 0, 0], ["Sn", "4e", 0.2749, 0.1281, 0.7435], ["F", "4e", 0.1853, 0.11, 0.2384], ["F", "4e", 0.2889, 0.6965, 0.6062], ["F", "4e", 0.2969, 0.1322, 0.9807]], "relaxed_in": "r²SCAN", "starting_structure": "a calculated one from the Alexandria database"}, "ground_state": {"method": "r²SCAN", "program": "dft", "energy_above_hull_meV_per_atom": 22, "magnetic_order": "none"}, "notes_on_the_results": {"notes": ["Of the 5.02 that the ions add to the mean permittivity, 1.21 comes from the vibration at 33 cm⁻¹ (kinetic energy 57% Sn, 28% F and 16% Zn) and 0.59 from that at 186 cm⁻¹ (54% F and 44% Zn). The polar vibrations' mean frequency, weighted by what each adds and taken over inverse squares, is 61 cm⁻¹.", "The lowest optical vibration's kinetic energy is 57% Sn, 28% F and 16% Zn, and the highest one's 91% F.", "The structure's symmetry forbids piezoelectricity."]}, "run_times": {"this_property": ["r²SCAN DFPT Γ-point phonons, permittivity and Born charges with their ground state (18 atoms, 36 k-points, further k-points of its own for the field's response): 37 s on 16 vCPUs (AMD EPYC)."]}}